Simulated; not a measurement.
{"formula": "Na2TlScBr6", "space_group": "R3", "property": "orbital make-up of the electronic states", "method": {"name": "r²SCAN+rVV10, with Löwdin's projections of the states", "program": "our DFT code", "known_error": "In our tests on 61 crystals, our DFT code and VASP agreed within 0.05 eV on a centre and 1 point on a share nine times in ten, but another choice of orbitals often changes a share by 10 to 60% of itself, and typically moves a centre by 0.1 eV, or by 0.3 for an early metal's d and 0.7 for a metal's p."}, "notes": ["Our DFT code projects the states on free atoms' orbitals, made orthogonal by Löwdin's method, and our own script averages over energy, so counts and shares are approximate.", "A shell's centre is the mean energy of the middle 80% of its filled states, over all its element's atoms, and its marks are the means around their 10% and 90% points. Its count includes its share of the bonds, so a formally empty shell has one too.", "Energies are from the valence-band top, and states are counted down to −17 eV. A shell may have gaps between its marks, so its centre is a mean and needn't be a level. Weight in a distant band can pull a mark far out, and the centre too.", "The shares of the highest filled and the lowest empty state are means over any states that are degenerate with them. Those within 0.3 eV can differ, since a flatter band nearby can outweigh that state.", "The rest of the states lies in shells that aren't named, such as most elements' outer s, or in no orbital, as between the atoms. Most metals' empty p shells aren't projected on, so their neighbours' counts and shares take in part of that weight.", "The d shell of Sc is wide enough to take in part of the neighbours' states, so its weight in the filled states can be too high.", "These states are calculated without spin–orbit coupling, which would split Br 4p and Tl 6p.", "The remaining notes are on the crystal's structure and ground state.", "The gap of a halide in r²SCAN+rVV10 is typically 25 to 35% too narrow, by our tests."], "values": {"filled_shells": {"Tl 6s": {"electrons_per_atom": 2.0, "centre_eV": -3.3, "lower_mark_eV": -4.5, "upper_mark_eV": -0.1}, "Tl 6p": {"electrons_per_atom": 0.8, "centre_eV": null, "lower_mark_eV": null, "upper_mark_eV": -1.1}, "Sc 3d": {"electrons_per_atom": 1.5, "centre_eV": null, "lower_mark_eV": null, "upper_mark_eV": -1.3}, "Br 4p": {"electrons_per_atom": 5.5, "centre_eV": -1.67, "lower_mark_eV": -2.8, "upper_mark_eV": -0.7}}, "shares_within_0.3_eV_of_the_valence_band_top_percent": {"Br 4p": 74, "Tl 6s": 22, "Sc 3d": 2, "Tl 6p": 1, "the rest": 1}, "shares_within_0.3_eV_of_the_conduction_band_bottom_percent": {"Sc 3d": 86, "Br 4p": 8, "Tl 6p": 3, "the rest": 3}, "shares_of_the_highest_filled_state_percent": {"Br 4p": 75, "Tl 6s": 21, "Sc 3d": 1, "the rest": 2}, "shares_of_the_lowest_empty_state_percent": {"Sc 3d": 85, "Tl 6p": 7, "Br 4p": 4, "the rest": 4}}, "structure": {"cell": {"a": 7.299, "c": 20.051}, "sites": [["Na", "3a", 0, 0, 0], ["Na", "3a", 0, 0, 0.4801], ["Tl", "3a", 0, 0, 0.1896], ["Sc", "3a", 0, 0, 0.6703], ["Br", "9b", -0.0001, 0.3041, 0.7428], ["Br", "9b", 0.0465, 0.7386, 0.5878]], "relaxed_in": "r²SCAN+rVV10", "starting_structure": "a calculated one from the Alexandria database"}, "ground_state": {"method": "r²SCAN+rVV10", "program": "our DFT code", "energy_above_hull_meV_per_atom": 39, "magnetic_order": "none"}, "notes_on_the_results": {"notes": ["Part of Tl 6p lies far down, among the s bands, which pull its lower mark down to −13.9 eV, and can pull its centre too, which comes out at −4.05 eV, so neither is given as a value.", "Part of Sc 3d lies far down, among the s bands, which pull its lower mark down to −8.8 eV, and can pull its centre too, which comes out at −2.32 eV, so neither is given as a value."]}, "run_times": {"this_property": ["Our DFT code, r²SCAN+rVV10 single point with density of states (10 atoms, 4×4×4 k-mesh, 9×9×9 k-mesh for the density of states): 60 s on 16 vCPUs (Intel Xeon)."]}}